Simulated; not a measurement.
{"formula": "CaCu4Au", "space_group": "F-43m", "property": "orbital make-up of the electronic states", "method": {"name": "r²SCAN, with Löwdin's projections of the states", "program": "our DFT code", "known_error": "In our tests on 61 crystals, our DFT code and VASP agreed within 0.05 eV on a centre and 1 point on a share nine times in ten, but another choice of orbitals often changes a share by 10 to 60% of itself, and typically moves a centre by 0.1 eV, or by 0.3 for an early metal's d and 0.7 for a metal's p."}, "notes": ["Our DFT code projects the states on free atoms' orbitals, made orthogonal by Löwdin's method, and our own script averages over energy, so counts and shares are approximate.", "A shell's centre is the mean energy of the middle 80% of its filled states, over all its element's atoms, and its marks are the means around their 10% and 90% points. Its count includes its share of the bonds, so a formally empty shell has one too.", "Energies are from the Fermi level, and states are counted down to −12 eV. A shell may have gaps between its marks, so its centre is a mean and needn't be a level. Weight in a distant band can pull a mark far out, and the centre too.", "Densities of states are of both spins, and are converged to about 5%, except beside narrow peaks and in dips. Those at the Fermi level are averaged over about 0.1 eV, so beside a steep edge they take in its tail.", "The empty d shell of Ca is projected on for the shares, and not for the counts.", "The d shell of Ca is wide enough to take in part of the neighbours' states, so its weight at the Fermi level can be too high.", "These states are calculated without spin–orbit coupling, which would split Au 5d."], "caution": "Some of these results are doubtful; see the notes after them.", "structure": {"cell": {"a": 7.083}, "sites": [["Ca", "4a", 0, 0, 0], ["Cu", "16e", 0.6242, 0.6242, 0.6242], ["Au", "4c", 0.25, 0.25, 0.25]], "relaxed_in": "r²SCAN", "starting_structure": "a calculated one from the Alexandria database"}, "values": {"filled_shells": {"Cu 3d": {"electrons_per_atom": 9.8, "centre_eV": -3.04, "lower_mark_eV": -4.3, "upper_mark_eV": -2.1}, "Au 5d": {"electrons_per_atom": 9.8, "centre_eV": -4.75, "lower_mark_eV": -5.6, "upper_mark_eV": -2.8}}, "states_at_the_fermi_level_per_eV_per_atom": 0.45, "mean_states_per_eV_per_atom_in_ranges_from_the_fermi_level": {"−1.5 to 0 eV": 0.26, "−0.3 to 0 eV": 0.33, "0 to 0.3 eV": 0.49, "0 to 1.5 eV": 0.33}, "shares_at_the_fermi_level_percent": {"Cu 3d": 21, "Ca 3d": 16, "Au 5d": 2, "the rest": 62}, "states_at_the_fermi_level_per_eV_per_atom_of_its_element": {"Ca 3d": 0.43, "Cu 3d": 0.14, "Au 5d": 0.045}}, "ground_state": {"method": "r²SCAN", "program": "our DFT code", "energy_above_hull_meV_per_atom": 77, "magnetic_order": "none"}, "notes_on_the_results": {"notes": ["Within 1.5 eV of the Fermi level the density of states, per eV and atom and averaged over about 0.1 eV, is highest (0.54) at +0.30 eV. It stays above half of that from −0.33 to +0.93 eV. Within 1.5 eV of the Fermi level it is lowest (0.046) at the upper end of that range.", "The rest of the states lies in shells that aren't named, such as most elements' outer s, or in no orbital, as between the atoms. At the Fermi level it is so large that the named shells are a poor description. Most metals' empty p shells aren't projected on, so their neighbours' counts and shares take in part of that weight."]}, "run_times": {"this_property": ["Our DFT code, r²SCAN single point with density of states, 2 runs (6 atoms, 9×9×9 k-mesh, 16×16×16 k-mesh for the density of states): 20 to 22 s each on 4 vCPUs (AMD EPYC).", "Of these, the runs added for the analysis of the shells (methods run: r²SCAN) used 88 vCPU-seconds.", "Of these, the runs added for the analysis of the Fermi level (methods run: r²SCAN) used 80 vCPU-seconds.", "A calculation may also rest on runs that weren't added for it."]}}